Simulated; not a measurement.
{"material": "amorphous SiO₂/largely crystalline HfO₂ with an oxide layer of 75% Ti and 25% Y", "family": "dipole layers between amorphous silica and largely crystalline hafnia", "design": {"dopant": "Ti", "codopant": "Y", "share": 25}, "added_cations_1e14_per_cm2": {"Ti": 5.44, "Y": 1.81}, "method": "Learned potentials made this structure. NEP89 quenched the two films, and PET-MAD relaxed them, and then, with every mass set to 25 u, melted the middle of the stack at 5000 K, held it at 3200 K for 4.5 ps, cooled it to 1400 K in 9 ps and then to 100 K, and relaxed it. r²SCAN at 500 eV (PAW, Γ point, dipole correction) then relaxed it for up to 12 steps, towards 0.12 eV/Å. Atoms tagged 0 stayed where the potentials put them, and those tagged 2 moved as one body. The undoped stacks' and crystalline oxides' values were calculated beforehand in the DFT code, with the same PAW files. A threshold shift is the vacuum step of a blank, which is the same stack with a layer of HfO₂, less this stack's.", "check_against_measurements": "This method missed its check: for six elements, differences between mean shifts were 0.32 V off, where 0.25 was allowed and predicting no change gives 0.44. That supports a large change's direction, and not its size. The other quantities are unchecked. Measured with Ti alone, in other stacks: about +0.25 V for 1 nm of its oxide (Maeng et al., Applied Physics Letters 96, 082905, 2010). Measured with Y alone, in other stacks: −0.14 V for 0.1 nm of its oxide, and −0.22 V for 0.7 nm (Zheng et al., IEEE Transactions on Electron Devices, 2022).", "limits": "There is no silicon channel, gate metal or fixed charge, and the layer was put at the interface by hand. The potentials have no explicit long-range electrostatics. PET-MAD's energies favour large dipoles more than r²SCAN's do, so it probably exaggerates differences between layers. The slab's free faces can set its gap. The melt's height is fixed by an assumed volume for each oxide, which the added thickness mostly repeats.", "note": "This is one small glass. Its step scatters from glass to glass by 0.6 to 1.2 V, depending on the layer, so only the mean of many is a prediction. A state's shares are as the DFT code divides it among the atoms, and another division would give other shares.", "zero_of_the_shifts": "The blank only adds HfO₂ to HfO₂, which should shift nothing, yet its vacuum step lies 0.26 ± 0.05 V from that of the stack with no layer, for an unknown cause. So the zero of these shifts is unsure by about that much, and those from the blank were mostly more negative than the measured ones. This layer's mean shift is negative from the blank and positive from the stack with no layer, so the calculation doesn't show which way it moves a threshold.", "threshold_shift_of_all_cells_V": {"mean": -0.105, "standard_error": 0.063, "cells": 127, "mean_from_the_stack_with_no_layer": 0.158}, "r2SCAN": {"vacuum_step_hafnia_less_silica_eV": -1.309, "slab_gap_eV": 3.166, "highest_filled_state_shares": {"O": 0.96, "Si": 0.04, "Hf": 0.0, "Ti": 0.0, "Y": 0.0}, "lowest_empty_state_shares": {"O": 0.26, "Si": 0.01, "Hf": 0.02, "Ti": 0.72, "Y": 0.0}, "threshold_shift_V": -0.08, "largest_force_left_eV_per_angstrom": 0.107, "dopants": {"Ti": {"effective_coordination_number": 4.32, "oxygen_bond_angstrom": 1.874, "share_of_its_oxygens_on_Si": 0.39, "share_of_its_oxygens_on_Hf": 0.43}, "Y": {"effective_coordination_number": 5.91, "oxygen_bond_angstrom": 2.299, "share_of_its_oxygens_on_Si": 0.31, "share_of_its_oxygens_on_Hf": 0.77}}, "Si_O_Si_bridges": 41, "oxygens_on_one_Si": 14, "O_O_bonds": 0}, "structure_from_the_learned_potentials": {"cell_angstrom": [10.5, 10.5, 29.0], "elements": "O O O Si O O Si Si O O O O O O Si O O Si Si O O O Si O O Si Si Si Si O O O Si Si O O O O O O O O O Si O Si O O O O O O Si Si Si O Si O Si O Si O O Si O Si Si O O O O O O O Hf O O O Hf O O O Hf O O O O Hf Hf Hf O Hf Hf Hf O Hf Hf O Hf O Hf Hf O O O Hf Hf O O O O O Hf O O O Hf O O O Hf Hf O Hf O Hf Hf O O O O O O O O O Hf O O O O O O O O O O Ti O Ti O O Ti O Ti O Y O O O Ti O Y Ti O O O", "tags": "00101011101100111000011000001111010101111000110011001100011111110000110021212221121112122211212111211121221221111212221222212111111222112222121211111111111111111111111", "positions_angstrom": [[1.993, 1.491, 8.903], [4.124, 2.274, 7.507], [0.884, 8.913, 14.777], [9.264, 4.665, 5.982], [7.811, 0.565, 10.161], [5.684, 2.677, 5.475], [4.478, 9.756, 9.583], [3.756, 4.234, 11.164], [8.881, 2.596, 9.175], [8.797, 4.752, 7.537], [1.782, 6.426, 15.047], [0.7, 5.746, 9.756], [2.145, 7.383, 7.967], [10.11, 0.345, 8.659], [6.549, 5.499, 10.986], [8.305, 9.722, 15.221], [3.51, 3.592, 9.689], [0.971, 0.713, 7.896], [4.201, 2.12, 5.901], [4.209, 0.537, 5.539], [8.827, 8.846, 5.992], [1.738, 1.939, 11.536], [8.576, 0.919, 8.834], [0.707, 1.694, 6.613], [6.186, 9.282, 5.971], [2.077, 8.446, 6.734], [9.853, 7.606, 6.302], [4.667, 9.713, 6.359], [2.936, 0.855, 11.625], [7.057, 7.063, 10.947], [8.292, 1.808, 15.072], [7.085, 4.706, 9.617], [0.854, 7.152, 8.931], [0.242, 2.303, 12.086], [7.365, 2.613, 7.606], [4.925, 5.39, 10.984], [4.688, 10.034, 7.948], [3.407, 8.64, 10.177], [10.268, 5.967, 12.344], [2.009, 7.623, 12.522], [4.371, 3.078, 12.083], [10.065, 7.369, 7.928], [2.804, 2.816, 5.328], [7.881, 3.848, 8.524], [3.991, 0.615, 10.405], [7.326, 0.534, 15.341], [1.689, 9.894, 7.339], [1.978, 3.761, 7.605], [10.427, 3.683, 11.326], [5.421, 8.426, 12.552], [3.549, 8.567, 6.058], [7.71, 10.076, 7.995], [1.956, 7.76, 14.171], [0.716, 5.121, 11.281], [2.926, 2.761, 8.474], [8.186, 3.61, 5.309], [1.425, 3.113, 6.219], [5.903, 9.258, 10.121], [8.049, 0.611, 11.723], [9.586, 1.141, 11.988], [6.577, 8.564, 11.413], [6.734, 0.613, 16.849], [6.934, 1.633, 12.278], [2.106, 8.566, 11.18], [9.304, 6.249, 5.566], [7.235, 2.443, 5.984], [7.643, 9.903, 6.385], [7.726, 0.898, 5.693], [7.181, 4.912, 12.384], [2.31, 4.888, 11.635], [0.268, 4.088, 5.649], [0.856, 7.983, 5.75], [8.423, 4.817, 23.638], [10.498, 6.965, 17.496], [1.879, 3.064, 23.262], [9.718, 4.918, 19.964], [8.421, 1.318, 23.634], [0.408, 10.065, 21.877], [9.794, 8.314, 22.164], [4.145, 1.157, 19.99], [4.533, 9.766, 18.027], [0.406, 3.066, 21.875], [6.217, 8.235, 17.824], [5.473, 8.409, 15.959], [9.591, 10.081, 17.758], [3.13, 10.072, 21.679], [4.435, 8.26, 20.084], [1.88, 10.065, 23.265], [1.88, 6.564, 23.258], [7.13, 6.565, 23.266], [7.287, 1.595, 19.527], [3.338, 3.014, 19.528], [4.546, 8.317, 22.161], [3.025, 9.685, 19.617], [3.174, 8.317, 23.631], [8.657, 10.116, 19.561], [0.228, 6.736, 19.495], [5.37, 6.558, 18.367], [7.126, 3.064, 23.263], [0.576, 1.388, 16.064], [8.539, 3.238, 19.414], [9.884, 2.878, 15.412], [0.731, 1.316, 23.691], [8.709, 4.545, 14.614], [3.174, 4.814, 23.629], [9.794, 1.315, 22.163], [0.415, 1.338, 18.071], [5.983, 8.319, 23.691], [5.656, 3.064, 21.873], [3.633, 0.901, 13.102], [1.632, 2.738, 18.772], [7.111, 6.862, 14.013], [5.754, 0.946, 18.479], [3.132, 6.567, 21.675], [1.842, 7.996, 19.867], [5.658, 6.567, 21.876], [4.541, 1.314, 22.163], [0.733, 4.818, 23.688], [1.958, 10.036, 11.852], [8.382, 10.066, 21.68], [7.129, 10.065, 23.263], [9.792, 4.816, 22.163], [8.424, 8.315, 23.636], [5.418, 4.686, 17.602], [0.733, 8.312, 23.689], [3.424, 6.633, 19.317], [9.607, 8.659, 16.197], [8.015, 7.678, 17.219], [6.532, 5.157, 16.047], [1.714, 10.458, 18.475], [4.846, 2.761, 18.096], [8.38, 6.565, 21.68], [0.408, 6.565, 21.869], [5.982, 4.815, 23.688], [6.815, 9.583, 19.159], [1.744, 5.577, 18.875], [4.545, 4.815, 22.159], [5.98, 1.315, 23.689], [3.127, 3.061, 21.676], [3.172, 1.317, 23.639], [4.253, 4.786, 19.928], [8.378, 3.069, 21.679], [9.593, 8.384, 20.044], [5.66, 10.066, 21.87], [6.022, 0.486, 14.384], [4.776, 5.908, 14.018], [7.762, 9.512, 12.068], [8.867, 6.052, 13.575], [5.665, 3.212, 14.402], [5.408, 7.621, 14.161], [2.928, 7.706, 17.459], [3.07, 0.136, 15.995], [3.666, 9.04, 16.387], [0.464, 2.441, 13.706], [6.26, 4.898, 14.171], [9.361, 2.846, 17.601], [1.771, 0.493, 14.429], [0.398, 4.532, 16.337], [3.442, 8.366, 14.541], [0.894, 8.234, 10.158], [1.731, 5.716, 16.771], [3.441, 5.006, 17.085], [8.73, 5.557, 16.757], [5.394, 1.854, 13.243], [9.796, 1.344, 19.935], [9.461, 6.979, 14.99], [7.299, 4.46, 18.475]]}, "structure_after_r2SCAN": {"cell_angstrom": [10.5, 10.5, 29.0], "elements": "O O O Si O O Si Si O O O O O O Si O O Si Si O O O Si O O Si Si Si Si O O O Si Si O O O O O O O O O Si O Si O O O O O O Si Si Si O Si O Si O Si O O Si O Si Si O O O O O O O Hf O O O Hf O O O Hf O O O O Hf Hf Hf O Hf Hf Hf O Hf Hf O Hf O Hf Hf O O O Hf Hf O O O O O Hf O O O Hf O O O Hf Hf O Hf O Hf Hf O O O O O O O O O Hf O O O O O O O O O O Ti O Ti O O Ti O Ti O Y O O O Ti O Y Ti O O O", "tags": "00101011101100111000011000001111010101111000110011001100011111110000110021212221121112122211212111211121221221111212221222212111111222112222121211111111111111111111111", "positions_angstrom": [[1.993, 1.491, 8.903], [4.124, 2.274, 7.507], [1.147, 8.819, 14.726], [9.264, 4.665, 5.982], [7.759, 0.654, 10.122], [5.684, 2.677, 5.475], [4.583, 9.707, 9.554], [3.878, 4.208, 11.144], [8.913, 2.616, 9.145], [8.797, 4.752, 7.537], [2.081, 6.336, 14.954], [0.797, 5.723, 9.71], [2.145, 7.383, 7.967], [10.11, 0.345, 8.659], [6.621, 5.488, 10.966], [8.596, 9.644, 15.063], [3.572, 3.567, 9.68], [0.971, 0.713, 7.896], [4.201, 2.12, 5.901], [4.209, 0.537, 5.539], [8.827, 8.846, 5.992], [1.931, 1.899, 11.469], [8.579, 0.938, 8.806], [0.707, 1.694, 6.613], [6.186, 9.282, 5.971], [2.077, 8.446, 6.734], [9.853, 7.606, 6.302], [4.667, 9.713, 6.359], [3.117, 0.816, 11.586], [7.188, 7.026, 10.914], [8.545, 1.737, 14.95], [7.079, 4.705, 9.587], [0.854, 7.152, 8.931], [0.416, 2.236, 11.976], [7.365, 2.613, 7.606], [4.996, 5.412, 10.969], [4.688, 10.034, 7.948], [3.498, 8.604, 10.13], [10.439, 5.933, 12.254], [2.194, 7.573, 12.462], [4.56, 3.074, 12.05], [10.065, 7.369, 7.928], [2.804, 2.816, 5.328], [7.881, 3.848, 8.524], [4.144, 0.579, 10.361], [7.604, 0.445, 15.209], [1.689, 9.894, 7.339], [1.978, 3.761, 7.605], [10.593, 3.623, 11.234], [5.606, 8.435, 12.507], [3.549, 8.567, 6.058], [7.71, 10.076, 7.995], [2.218, 7.682, 14.104], [0.861, 5.066, 11.212], [2.926, 2.761, 8.474], [8.186, 3.61, 5.309], [1.425, 3.113, 6.219], [6.012, 9.175, 10.045], [8.192, 0.612, 11.647], [9.762, 1.082, 11.817], [6.731, 8.541, 11.343], [7.09, 0.488, 16.744], [7.161, 1.663, 12.308], [2.215, 8.537, 11.142], [9.304, 6.249, 5.566], [7.235, 2.443, 5.984], [7.643, 9.903, 6.385], [7.726, 0.898, 5.693], [7.294, 4.83, 12.306], [2.435, 4.851, 11.62], [0.268, 4.088, 5.649], [0.856, 7.983, 5.75], [8.863, 4.722, 23.477], [10.831, 6.882, 17.366], [2.319, 2.969, 23.101], [10.118, 4.824, 19.806], [8.86, 1.223, 23.472], [0.847, 9.97, 21.715], [10.234, 8.219, 22.002], [4.54, 1.062, 19.851], [4.888, 9.718, 17.883], [0.845, 2.971, 21.713], [6.509, 8.162, 17.739], [5.785, 8.349, 15.852], [9.959, 10.012, 17.612], [3.57, 9.977, 21.517], [4.86, 8.168, 19.904], [2.319, 9.97, 23.103], [2.32, 6.469, 23.096], [7.57, 6.47, 23.104], [7.692, 1.495, 19.405], [3.72, 2.902, 19.365], [4.985, 8.222, 21.999], [3.402, 9.576, 19.474], [3.614, 8.222, 23.469], [9.029, 10.037, 19.415], [0.597, 6.662, 19.347], [5.71, 6.444, 18.215], [7.566, 2.969, 23.101], [0.868, 1.334, 15.933], [8.908, 3.158, 19.283], [10.139, 2.801, 15.305], [1.17, 1.221, 23.529], [8.945, 4.474, 14.504], [3.614, 4.719, 23.467], [10.233, 1.22, 22.001], [0.791, 1.272, 17.936], [6.422, 8.224, 23.529], [6.095, 2.969, 21.711], [3.844, 0.865, 13.044], [2.019, 2.687, 18.582], [7.357, 6.82, 13.889], [6.139, 0.86, 18.375], [3.572, 6.472, 21.513], [2.235, 7.904, 19.76], [6.098, 6.472, 21.714], [4.981, 1.219, 22.001], [1.172, 4.723, 23.527], [2.13, 10.003, 11.847], [8.821, 9.97, 21.518], [7.568, 9.97, 23.101], [10.231, 4.72, 22.002], [8.864, 8.22, 23.475], [5.766, 4.578, 17.471], [1.172, 8.217, 23.528], [3.804, 6.53, 19.193], [9.88, 8.595, 16.088], [8.31, 7.614, 17.126], [6.867, 5.125, 15.941], [2.078, 10.402, 18.391], [5.212, 2.648, 17.943], [8.82, 6.47, 21.519], [0.848, 6.47, 21.707], [6.421, 4.72, 23.526], [7.183, 9.504, 19.046], [2.115, 5.508, 18.724], [4.984, 4.72, 21.997], [6.419, 1.22, 23.528], [3.566, 2.966, 21.514], [3.612, 1.222, 23.477], [4.645, 4.669, 19.764], [8.817, 2.974, 21.517], [9.997, 8.314, 19.887], [6.1, 9.971, 21.708], [6.247, 0.424, 14.32], [5.027, 5.858, 13.982], [7.935, 9.499, 11.945], [9.087, 5.998, 13.509], [5.847, 3.148, 14.43], [5.673, 7.569, 14.088], [3.297, 7.662, 17.364], [3.321, 0.072, 15.891], [3.977, 8.998, 16.273], [0.648, 2.348, 13.588], [6.487, 4.809, 14.096], [9.695, 2.756, 17.472], [2.008, 0.402, 14.332], [0.702, 4.445, 16.208], [3.698, 8.305, 14.452], [0.954, 8.228, 10.168], [2.053, 5.59, 16.663], [3.785, 4.903, 16.95], [9.041, 5.492, 16.674], [5.593, 1.825, 13.225], [10.202, 1.256, 19.785], [9.721, 6.893, 14.91], [7.643, 4.357, 18.357]]}, "run_times": ["melt and quench of 2 cells with the learned potential PET-MAD, 64 runs (167 atoms): 3,027 to 7,310 s each on 4 vCPUs (AMD EPYC, Intel Xeon).", "r²SCAN relaxation, 128 runs (167 atoms): 113 to 884 s each on 16 vCPUs (AMD EPYC, Intel Xeon).", "HSE06 single point, 4 runs (167 atoms): 478 to 940 s each on 16 vCPUs (AMD EPYC, Intel Xeon)."]}